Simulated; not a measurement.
{"formula": "BaIn2Bi", "space_group": "P4/mmm", "property": "relaxed structure and formation energy", "method": {"name": "r²SCAN+rVV10", "program": "dft"}, "notes": ["A learned potential took the relaxation's first steps, and DFT finished it. No distortion of lower symmetry was looked for, except any that an order of spins or orbitals brings, so the crystal may be unstable against one.", "The values with spin–orbit coupling rest on a further run, with no atom moved. All the others leave it out.", "The hull is built from a list of measured and predicted phases of these elements, in the same method. Most of those were relaxed by a learned potential and then loosely by DFT, which in a few left the potential's cell as it was.", "Without spin–orbit coupling, which lowers free atoms of Tl, Pb, Bi and Po, the cohesive energy is too high.", "The states at the Fermi level are averaged over about 0.1 eV.", "The formation energy is relative to bcc Ba, fcc In and rhombohedral Bi."], "values": {"formation_energy_eV_per_atom": -0.494, "energy_above_hull_meV_per_atom": 140, "cohesive_energy_eV_per_atom": 3.01, "band_gap_eV": 0.0, "states_at_fermi_level_per_eV_per_atom": 0.48, "unenhanced_sommerfeld_coefficient_mJ_per_K2_per_mol_of_atoms": 1.14, "density_g_per_cm3": 7.53, "volume_Å3_per_atom": 31.77, "magnetic_order": "none", "formation_energy_with_spin_orbit_eV_per_atom": -0.503, "band_gap_with_spin_orbit_eV": 0.0, "states_at_fermi_level_with_spin_orbit_per_eV_per_atom": 0.5, "dimensions_of_bonding": 3, "is_polar": false, "nearest_neighbours_Å": {"Ba–Bi": 3.5, "In–In": 3.5}, "neighbours": {"Ba": "4 Bi at 3.50 Å and 8 In at 3.59 Å [cuboctahedron]", "In": "4 In at 3.50 Å, 4 Ba at 3.59 Å and 4 Bi at 3.59 Å [cuboctahedron]", "Bi": "4 Ba at 3.50 Å and 8 In at 3.59 Å [cuboctahedron]"}, "lowest_mixture_of_other_formulas": [{"formula": "BaIn4", "space_group": "I4/mmm", "share_of_atoms": 0.417, "formation_energy_eV_per_atom": -0.516, "structure_is_from": "the Materials Project"}, {"formula": "BaIn2Bi2", "space_group": "P2_1/m", "share_of_atoms": 0.312, "formation_energy_eV_per_atom": -0.538, "structure_is_by_analogy": true}, {"formula": "Ba5In2Bi6", "space_group": "Pbam", "share_of_atoms": 0.271, "formation_energy_eV_per_atom": -0.927, "structure_is_by_analogy": true}], "energy_above_that_mixture_meV_per_atom": 140}, "structure": {"cell": {"a": 4.945, "c": 5.197}, "sites": [["Ba", "1a", 0, 0, 0], ["In", "2e", 0, 0.5, 0.5], ["Bi", "1c", 0.5, 0.5, 0]], "relaxed_in": "r²SCAN+rVV10", "before_relaxation": {"source": "a calculated one from the Alexandria database", "space_group": "P4/mmm", "cell": {"a": 5.027, "c": 5.251}, "sites": [["Ba", "1a", 0, 0, 0], ["In", "2e", 0, 0.5, 0.5], ["Bi", "1c", 0.5, 0.5, 0]]}}, "notes_on_the_results": {"notes": ["Another structure of this formula, one from Alexandria in space group Cmcm, lies 89 meV per atom below the crystal. That structure has a formation energy of −0.583 eV per atom and 33.9 Å³ per atom, and is listed with 8 atoms in its primitive cell. On its own mesh of k-points, that structure's gap is zero in r²SCAN+rVV10.", "No moments survive from a start with parallel spins."], "on_the_method": {"known_error": "On compounds with a large volume per atom in our tests, it missed measured formation enthalpies by 0.06 eV per atom and volumes by 1.7% on average. Its competing phases and elements may have used any of our builds. Put on one zero, their energies agreed within 0.13 meV per atom in nine of ten, but about one magnetic run in fifty ended in another state."}}, "run_times": {"relaxation_and_ground_state": ["The learned potential PET-MAD, first guess at the structure, which DFT may not use (4 atoms): 14 s on 4 vCPUs (Intel Xeon).", "r²SCAN+rVV10 single point, 3 runs (4 atoms): from 6 s (250 k-points, spin-polarised, light settings) to 7 s (250 k-points, light settings) on 4 vCPUs (Intel Xeon), summing to 20 s.", "r²SCAN+rVV10 relaxation (4 atoms, 288 k-points, 5 steps): 11 s on 4 vCPUs (Intel Xeon).", "r²SCAN+rVV10 relaxation (4 atoms, 1,694 k-points, 4 steps): 7 s on 16 vCPUs (AMD EPYC).", "r²SCAN+rVV10 single point with band energies (4 atoms, 320 k-points, bands at 174 k-points): 20 s on 4 vCPUs (Intel Xeon).", "r²SCAN+rVV10 single point with density of states (4 atoms, 1,296 k-points): 17 s on 4 vCPUs (Intel Xeon).", "r²SCAN+rVV10+SOC single point with density of states (4 atoms, 1,296 k-points): 16 s on 16 vCPUs (Intel Xeon).", "Together these used 12 vCPU-minutes."]}}